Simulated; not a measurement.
{"formula": "FeNi3", "space_group": "Pm-3m", "property": "core-level shift in X-ray photoemission", "of": {"line": "Ni 2p", "reference": "NiAl, in space group 221"}, "method": {"name": "r²SCAN without spin–orbit coupling, with a core electron lifted to the Fermi level on one atom in a supercell of 64 atoms, and the valence electrons relaxed (ΔSCF). Our own script subtracts the reference crystal's result", "program": "VASP 6.6.1", "known_error": "Our only tests on magnets were ten lines of Fe, Co, Ni, NiO, Co₃Sn₂S₂, CuBi₂O₄ and VN (to which r²SCAN gives moments), of which divalent Cu's lay 1.5 eV below the measured one, and the others from 0.7 below to 0.4 above, while in ionic oxides without moments most lines were about 1 eV too high."}, "notes": ["A positive shift is a higher binding energy than the reference's. The initial-state part is from the level's depth in the ground state, and the screening part is positive where the hole is screened less well than in the reference. Satellites, vibrations and surfaces are left out.", "The level's depth is from the crystal's own cell, and the screening part from two runs of the supercell with the same settings, with the hole and without. There the hole's atom is a species of its own, and the others may have softer PAW files.", "The reference was calculated at its measured structure.", "The remaining notes are on the crystal's structure and ground state.", "r²SCAN can give a metal moments that are too large, or that the real one lacks, and can choose the wrong order."], "caution": "Some of these results are doubtful; see the notes after them.", "values": {"binding_energy_from_the_fermi_level_eV": 852.49, "binding_energy_shift_eV": -0.31, "initial_state_part_eV": 0.32, "screening_part_eV": -0.63, "counted_from": "the Fermi level", "reference_counted_from": "the Fermi level"}, "structure": {"cell": {"a": 3.514}, "sites": [["Fe", "1a", 0, 0, 0], ["Ni", "3c", 0, 0.5, 0.5]], "relaxed_in": "r²SCAN", "starting_structure": "a measured one from the Crystallography Open Database"}, "ground_state": {"method": "r²SCAN", "program": "our DFT code", "energy_above_hull_meV_per_atom": 0, "magnetic_order": "ferromagnetic"}, "notes_on_the_results": {"notes": ["The spins were started in the crystal's ferromagnetic order. The reference, NiAl, is calculated with no moments allowed, so any shift includes what the moments themselves do. The calculated moment on Ni, if it is real, would split the line into a multiplet. That is left out, since the level is averaged over both spins, so a spectrum's tallest peak may lie elsewhere. The hole changes its atom's valence moment from 0.8 to 0.0 μB. A real line then has satellites, and this is the energy of its best screened part."]}, "run_times": {"this_property": ["VASP, r²SCAN ground state with its core levels, 2 runs: 33 s (2 atoms, 8,788 k-points) and 1.8 min (4 atoms, 5,324 k-points, spin-polarised) on 16 vCPUs.", "VASP, r²SCAN ΔSCF core-level binding energy from a ground state and a core-hole run, 2 runs (4×4×4 k-mesh): 3.7 min (32 atoms) and 91 min (64 atoms, spin-polarised) on 16 vCPUs (AMD EPYC).", "Together these used 26 vCPU-hours.", "Its runs, timed or not, include those on its reference."]}}